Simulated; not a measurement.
{"material": "amorphous Hf₈₂Ta₁₈ oxide", "family": "optical oxide films and glasses", "design": {"base": "Hf", "second": "Ta", "second_percent": 18, "third": null, "third_percent": 0, "fourth": null, "fourth_percent": 0}, "nominal_atomic_percent": {"Hf": 26.54, "O": 67.64, "Ta": 5.83}, "method": "One cell of this glass, which learned potentials quenched from the melt and DFT then relaxed. One cell's values scatter about the glass's. Springs kept the hot anions from pairing. So fast a quench leaves more disorder than a real glass has, and the composition may really crystallise or unmix. VASP then calculated the cells in r²SCAN+rVV10 at one k-point, without spin. A learned potential proposes how the ions follow a strain or a field, and directions in which it slides are pinned. That can leave one cell's modulus a fifth too high. The moduli are Voigt's averages, an upper bound. Neighbours are counted within 1.32 times the cation's usual distance to its three nearest anions, and their means are over the cations. The mean bond length averages each kind of bond's median. The formation energy is from the elements' crystals and molecules, with no correction. The electrons' responses are plain r²SCAN's. The spectrum is of independent electrons on a finer mesh, with the empty bands raised by HSE06's shift. Tauc's line is fitted where α is 30,000 to 200,000 per cm, and no gap is given where it ends well below the cells' lowest transitions. The index is at 633 nm, from ε∞ in a finite field, with that spectrum's dispersion.", "check_against_measurements": {"summary": "Against measurements on dense films and bulk glasses of oxides and oxynitrides, this method's mean error, and its root-mean-square error in a change, were: density 1% low and 5% (45 cases); Young's modulus 18% low and 21% (29 cases); index 1% high and 3% (34 cases); dielectric constant κ 3% low and 37% (76 cases); Tauc gap 13% low and 23% (31 cases, and 1 with no value). Over amorphous materials of all sorts, they were 1% high and 2% for 50 bond lengths, and 1% high and 13% for 53 coordination numbers. No formation energy or thermal conductivity was compared.", "properties": {"density": {"bar": "met", "least_change_taken_as_resolved": "12%"}, "Young's modulus": {"bar": "missed, with an error in a change of 21% (23% among films), against a bar of 11% and 64% for predicting no change", "least_change_taken_as_resolved": "26%"}, "refractive index": {"bar": "missed, with an error in a change of 4.1% among films, against a bar of 3.5% and 19% for predicting no change", "least_change_taken_as_resolved": "7%"}, "dielectric constant κ": {"bar": "missed, with an error in a change of 37% (45% among films), against a bar of 15% and 90% for predicting no change", "least_change_taken_as_resolved": "57%"}, "Tauc gap": {"bar": "missed, with an error in a change of 23%, against a bar of 9% and 39% for predicting no change", "least_change_taken_as_resolved": "26%"}, "mean bond length": {"bar": "missed, with an error in a change of 2.7% among films, against a bar of 2% and 22% for predicting no change", "least_change_taken_as_resolved": "4%"}, "mean coordination number": {"bar": "missed, with an error in a change of 13% (15% among films), against a bar of 10% and 69% for predicting no change", "least_change_taken_as_resolved": "17%"}}}, "atoms_in_the_cell": {"Hf": 27, "O": 69, "Ta": 6}, "density_g_per_cm3": 9.371, "youngs_modulus_gpa": 139.856, "mean_coordination": 6.424, "mean_bond_length_angstrom": 2.098, "formation_energy_ev_per_atom": -3.575, "bulk_modulus_gpa": 140.239, "shear_modulus_gpa": 52.428, "failures": [], "structure_from_the_learned_potential": {"cubic_cell_side_angstrom": 10.793, "positions_angstrom": {"Hf": [[3.55, 1.83, 9.768], [4.117, 2.153, 4.517], [1.043, 8.079, 5.274], [10.754, 0.53, 8.958], [7.103, 0.668, 9.516], [3.587, 9.203, 3.444], [0.495, 0.445, 4.428], [4.144, 5.645, 9.476], [2.524, 4.966, 4.679], [5.07, 3.219, 7.467], [3.705, 3.898, 1.617], [8.736, 9.671, 3.601], [10.669, 8.074, 9.31], [8.86, 2.882, 7.313], [5.463, 8.659, 1.098], [2.976, 8.869, 9.809], [2.188, 6.76, 1.54], [0.478, 4.096, 9.771], [4.113, 7.354, 6.862], [9.546, 1.552, 1.162], [7.144, 5.806, 7.146], [3.131, 10.507, 6.437], [7.839, 8.973, 7.416], [7.297, 0.978, 5.261], [10.789, 4.036, 2.804], [7.734, 3.946, 3.718], [1.67, 2.621, 6.983]], "O": [[3.378, 8.517, 1.407], [9.623, 3.339, 9.094], [9.042, 2.778, 2.746], [7.05, 0.026, 3.377], [4.7, 7.69, 10.288], [3.612, 3.724, 8.871], [4.828, 2.078, 0.859], [6.949, 7.24, 0.997], [6.403, 10.333, 0.416], [3.25, 8.62, 5.471], [2.016, 4.742, 2.632], [4.751, 10.382, 2.207], [0.827, 3.871, 4.758], [6.096, 2.263, 3.464], [8.111, 2.828, 5.354], [2.151, 1.459, 5.301], [5.537, 1.887, 6.007], [10.698, 3.505, 0.811], [7.738, 9.737, 5.6], [7.465, 1.78, 0.804], [6.961, 3.788, 7.669], [6.542, 4.963, 2.375], [6.142, 7.635, 6.91], [10.639, 1.638, 7.086], [2.604, 5.27, 0.065], [1.23, 10.061, 6.04], [0.531, 0.722, 0.294], [2.424, 2.67, 0.501], [2.112, 7.549, 3.495], [1.992, 10.433, 2.938], [9.35, 10.61, 2.003], [9.366, 0.671, 4.695], [9.079, 0.904, 9.971], [6.755, 5.437, 4.966], [1.931, 6.261, 6.086], [1.382, 2.209, 9.044], [7.802, 1.128, 7.445], [10.381, 6.706, 5.259], [5.492, 1.846, 9.029], [8.499, 7.812, 2.985], [9.529, 9.638, 8.441], [5.152, 4.537, 0.191], [9.202, 5.216, 3.234], [10.69, 9.291, 4.089], [3.069, 0.061, 10.724], [0.209, 6.23, 1.818], [3.018, 7.007, 8.542], [8.666, 7.138, 7.637], [4.218, 6.29, 5.032], [5.404, 7.979, 3.199], [10.707, 5.997, 9.124], [9.078, 4.868, 6.753], [4.135, 6.022, 2.074], [8.599, 5.188, 0.559], [9.506, 7.916, 0.205], [4.917, 5.4, 7.47], [3.398, 3.547, 5.993], [0.471, 7.801, 7.355], [4.307, 4.154, 3.687], [1.471, 7.81, 10.658], [0.559, 1.752, 2.681], [3.804, 9.307, 7.914], [0.914, 4.361, 7.564], [6.621, 5.897, 9.284], [4.204, 0.027, 4.732], [1.214, 9.754, 9.063], [3.181, 2.07, 2.744], [6.641, 9.772, 8.704], [3.267, 1.359, 7.689]], "Ta": [[10.685, 5.97, 6.985], [1.991, 0.977, 1.523], [6.807, 5.526, 0.293], [5.391, 6.074, 3.587], [6.069, 1.029, 1.865], [9.217, 6.767, 1.625]]}}, "structure_relaxed_by_dft": {"cubic_cell_side_angstrom": 10.749, "positions_angstrom": {"Hf": [[3.534, 1.814, 9.744], [4.109, 2.169, 4.508], [1.054, 8.077, 5.29], [10.719, 0.529, 8.905], [7.086, 0.661, 9.46], [3.588, 9.174, 3.431], [0.484, 0.481, 4.489], [3.934, 5.613, 9.439], [2.523, 4.983, 4.653], [5.054, 3.226, 7.462], [3.708, 3.879, 1.606], [8.706, 9.626, 3.595], [10.605, 8.032, 9.286], [8.843, 2.861, 7.252], [5.436, 8.604, 1.07], [2.942, 8.84, 9.783], [2.143, 6.733, 1.559], [0.475, 4.075, 9.75], [4.118, 7.337, 6.848], [9.499, 1.54, 1.139], [7.158, 5.787, 7.098], [3.166, 10.477, 6.422], [7.811, 8.94, 7.362], [7.24, 0.971, 5.222], [10.74, 4.011, 2.807], [7.668, 3.901, 3.676], [1.707, 2.639, 6.977]], "O": [[3.358, 8.482, 1.385], [9.587, 3.272, 9.05], [8.994, 2.749, 2.73], [7.022, 0.03, 3.326], [4.663, 7.561, 10.243], [3.504, 3.686, 8.8], [4.814, 2.122, 0.861], [6.923, 7.205, 0.989], [6.368, 10.291, 0.405], [3.243, 8.598, 5.456], [2.006, 4.716, 2.621], [4.718, 10.343, 2.174], [0.838, 3.861, 4.77], [6.076, 2.254, 3.459], [8.059, 2.816, 5.319], [2.2, 1.464, 5.295], [5.512, 1.912, 6.001], [10.655, 3.463, 0.82], [7.68, 9.692, 5.541], [7.43, 1.773, 0.76], [6.95, 3.773, 7.614], [6.468, 4.911, 2.323], [6.144, 7.612, 6.852], [10.634, 1.634, 6.99], [2.461, 5.21, 0.057], [1.251, 10.049, 6.068], [0.531, 0.709, 0.295], [2.409, 2.65, 0.51], [2.113, 7.504, 3.497], [1.988, 10.4, 2.987], [9.329, 10.552, 1.991], [9.298, 0.687, 4.683], [9.05, 0.858, 9.926], [6.72, 5.404, 4.921], [1.946, 6.248, 6.089], [1.368, 2.182, 9.014], [7.777, 1.101, 7.409], [10.372, 6.674, 5.214], [5.477, 1.862, 9.009], [8.43, 7.761, 3.011], [9.498, 9.592, 8.387], [5.085, 4.568, 0.094], [9.144, 5.179, 3.238], [10.645, 9.286, 4.127], [3.065, 0.056, 10.693], [0.184, 6.179, 1.831], [2.925, 7.027, 8.491], [8.688, 7.12, 7.538], [4.215, 6.279, 5.017], [5.375, 7.958, 3.16], [10.629, 5.966, 9.096], [9.056, 4.838, 6.704], [4.095, 6.001, 2.035], [8.548, 5.121, 0.596], [9.458, 7.869, 0.225], [4.902, 5.411, 7.522], [3.403, 3.575, 5.978], [0.478, 7.785, 7.325], [4.296, 4.153, 3.668], [1.447, 7.768, 10.631], [0.559, 1.757, 2.707], [3.83, 9.269, 7.899], [0.923, 4.358, 7.564], [6.843, 5.908, 9.187], [4.255, 0.03, 4.719], [1.218, 9.711, 9.035], [3.177, 2.068, 2.741], [6.62, 9.7, 8.684], [3.283, 1.353, 7.675]], "Ta": [[10.653, 5.951, 6.948], [1.968, 0.976, 1.55], [6.772, 5.51, 0.213], [5.379, 6.049, 3.552], [6.047, 1.01, 1.845], [9.133, 6.708, 1.642]]}}, "run_times": ["melt and quench on the learned potential PET-MAD-S 1.6, 6 runs (102 atoms): 4,979 to 10,414 s each on 4 vCPUs (AMD EPYC).", "r²SCAN+rVV10 relaxation in VASP, 6 runs (102 atoms): 305 to 1,358 s each on 16 vCPUs (AMD EPYC, Intel Xeon).", "r²SCAN response to a field in VASP, 4 runs (102 atoms): 1,003 to 1,669 s each on 16 vCPUs (AMD EPYC, Intel Xeon).", "r²SCAN+rVV10 force constants in VASP, 4 runs (102 atoms): 524 to 686 s each on 16 vCPUs (AMD EPYC, Intel Xeon).", "r²SCAN+rVV10 elastic constants in VASP, 6 runs (102 atoms): 824 to 1,293 s each on 16 vCPUs (AMD EPYC, Intel Xeon).", "HSE06 levels in VASP, 4 runs (102 atoms): 230 to 317 s each on 16 vCPUs (AMD EPYC, Intel Xeon).", "r²SCAN optical spectrum in VASP, 4 runs (102 atoms): 534 to 1,131 s each on 16 vCPUs (AMD EPYC, Intel Xeon)."]}